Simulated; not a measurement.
{"property": "core-level binding energies and their shifts (XPS)", "surface": "bare bixbyite Y₂O₃(111)", "species": "HCOOH (formic acid), after a reaction on the surface. It is split into CHO2 (bonded to the surface's Y) and H (bonded to the surface's O). Within the adsorbate 1 O–H bond opened.", "structure_from": "r²SCAN+rVV10 in our DFT code relaxed it, after a search with a learned potential. That search was for the whole adsorbate and met this product on the way, so other products may lie lower, and the barrier to it wasn't calculated. In that functional it lies at -3.45 eV from the clean slab and the free adsorbate.", "series": ["Core levels of the products of the adsorption of HCOOH on bare oxides, changing the oxide", "Core levels of the products of the adsorption of HCOOH on bixbyite Y₂O₃(111), changing how the surface is ended"], "slab": "The slab was cut from the bulk crystal, with 3 trilayers, of which the lowest is held. Its back is bare and relaxed. Here its cell has 74 O, 48 Y, C and 2 H in all, on 1.94 nm², which makes 0.52 of the added species per nm².", "definition": "A binding energy is the energy that takes one electron out of that atom's core shell, with the other electrons relaxed and the nuclei held, as in the main line of an X-ray photoelectron spectrum (XPS). It counts from the clean face's vacuum level, with the substrate's own lines held where they are on the clean face, as spectra are aligned in practice. A measured spectrum counts from the sample's Fermi level, and so lies several eV lower, so it's the distances between the lines here, the substrate's included, that compare with one. A shift is this line less the other, so that a positive one is a higher binding energy. Its initial-state part is the change in the depth of the shell's Kohn–Sham level without a hole, and its final-state part is the rest, which is negative where the hole is better screened. Satellites, multiplets and vibrations are left out.", "method": "Plane-wave PAW DFT in VASP 6.6.1, in r²SCAN, HSE06 and PBEsol, all on that one structure, with a cutoff of 450 eV, real-space projectors, Gaussian smearing of 0.05 eV, the Γ point, and the Coulomb kernel cut off across the vacuum. The PAW files are O, Y_sv, C and H. Each energy is the difference of two self-consistent total energies, with and without the hole (ΔSCF). The hole is spherical and has no spin, and the rest of the core is frozen. The runs have no spin. The electron leaves the slab. Our own classical correction turns the thin slab, with a hole in every cell, into a thick solid with one hole. It treats the hole as a charge in a layered dielectric (after Komsa and Pasquarello, Phys. Rev. Lett. 110, 095505, 2013), whose permittivity is the slab's own answer to a field in r²SCAN. With a hole the bands' fillings are held, with few or no empty bands, so VASP's warnings of too few bands and of their order are expected. The energy is minimised until a step gains under 3 meV, or for at most 16 steps (twice, if those still gain over 30), in PBEsol from the ground state's orbitals, and then in each other functional from the last one's. That aims at the state which grows out of the ground state, though where the hole pulls an empty level down, electrons can drift into it. Charges are Bader's, from critic2, and count the hole's own. They're only a rough guide to a shift, since a hole makes its atom's basin swell, and the border between two atoms of one element moves easily. So a species' gain of Bader electrons overstates what the hole draws from the slab, most of all where its atom is bonded to the surface. A bond here is a distance within about 0.4 Å of the sum of two covalent radii.", "scale": "The calculation gives only differences, so each functional is made to match one measured line of each element, which no shift depends on: O 1s at 539.9 eV in H2O gas (as given by Ozaki et al., 2016); C 1s at 290.84 eV in CH4 gas (as given by Wang and Chong, 2025); Y 3d5/2 at 155.8 eV from the Fermi level in yttrium (as given by the X-Ray Data Booklet), with HSE06 made to match r²SCAN on YCp3 gas instead. ", "known_errors": "Our lab check was on OH, water and small molecules on oxides, half of them on TiO₂. r²SCAN missed 14 measured shifts between two lines of one element in one sample by 0.30 eV on average, or 11% of their mean size (HSE06 by 0.31 eV and PBEsol by 0.29 eV), and by 1.1 at most, and had the right sign in 14 of the 14 of 0.2 eV or more. It missed 4 distances between lines of unlike elements by 0.34 eV on average, or 0.16% (HSE06 by 0.26 eV and PBEsol by 0.53 eV), and by 0.5 at most. That met our own marks. It had no case like this one, with such a species on this sort of substrate, so these values' errors may be larger. A transition metal's own line in a compound is less sure: r²SCAN missed 6 measured shifts of Ti, Cr, Fe and Co between gases by 0.45 eV on average, or 18% (HSE06 by 0.30 eV). The scale of Y is set in a metallic crystal, and carries over to other materials less well. On such scales r²SCAN's binding energies of gases were off from measurements by -0.1 to +0.1 eV for Sn, -1.2 to -0.3 eV for Ti, -1.1 to -0.3 eV for Cr, +0.3 to +0.4 eV for Fe and +0.2 to +0.9 eV for Co (at most 0.3%), and no other element was tested. A distance between such a line and another element's has that error too, and shifts between like compounds should be surer. On the molecules by which we chose the PAW files, r²SCAN's shifts differed on average from those of all-electron PySCF, whose whole core relaxes, by 0.03 eV for O (2%; 8 molecules; 0.05 eV in the final-state part alone), 0.05 eV for C (1%; 10 molecules; 0.03 eV in the final-state part alone) and 0.01 eV for Y (1%; 3 molecules; 0.03 eV in the final-state part alone). In tests on a few insulators and semiconductors, a line moved by 0.03 eV on average and 0.16 at most with the holes twice as far apart, at the same coverage (21 holes, in PBEsol); by 0.03 eV on average and 0.10 at most with a thicker slab (9 holes, in PBEsol); by 0.01 eV on average and 0.08 at most with a finer k-mesh (15 holes, in PBEsol); by 0.03 eV on average and 0.13 at most with a cutoff of 600 eV and exact projectors (9 holes, in r²SCAN). Between our thin slabs of one compound, the distance of the substrate's own lines from each other varies by up to about 0.4 eV (0.7 in SrTiO₃). No shift of a surface species from a free molecule was checked against measurements, and such a one also has the error of the face's vacuum level. The lines are for this coverage, and include the field of the species in the other cells. In three PBEsol tests outside metals, a quarter of the coverage moved a line by 0.14 to 0.37 eV, or 14 to 27% of the species' change to the vacuum level. A line also depends on its structure: bonds 0.02 Å shorter moved one molecule's Hf 4f by 0.22 eV.", "substrate": {"about": "Its own lines are of a hole on one atom near the clean slab's middle, which is only 4 Å under its outermost atoms, moved by their initial-state shifts to the mean of that element's atoms there.", "binding_energy_eV": {"Y 3d5/2": {"r²SCAN": 160.76, "HSE06": 160.86, "PBEsol": 160.67}, "O 1s": {"r²SCAN": 533.81, "HSE06": 533.75, "PBEsol": 534.05}}, "standard_deviation_of_those_atoms'_levels_in_r²SCAN_eV": {"Y": 0.09, "O": 0.18}, "electronic_permittivity_in_the_slab's_middle_in_r²SCAN": 3.9, "change_of_the_vacuum_level_from_the_clean_face's_in_r²SCAN_eV": -0.16}, "lines": [{"line": "O 1s", "atom": "O1", "which_is": "O in CHO2, bonded to C, and to 2 Y of the surface", "atoms_like_it_with_itself": 1, "bond_lengths_ang": {"C": [1.28], "surface Y": [2.54, 2.56]}, "height_over_the_clean_face's_outermost_heavy_atom_ang": 0.6, "binding_energy_eV": {"r²SCAN": 537.06, "HSE06": 537.04, "PBEsol": 537.08}, "shifts": [{"from": "the substrate's own line", "eV": {"r²SCAN": 3.25, "HSE06": 3.29, "PBEsol": 3.03}, "initial-state_part_in_r²SCAN_eV": 1.93, "final-state_part_in_r²SCAN_eV": 1.32}, {"from": "free HCOOH's O bonded to C", "eV": {"r²SCAN": -1.82, "HSE06": -1.84, "PBEsol": -1.88}, "initial-state_part_in_r²SCAN_eV": 0.1, "final-state_part_in_r²SCAN_eV": -1.92}], "in_r²SCAN": {"bader_charge_without_and_with_the_hole_e": [-1.33, -0.75], "species'_gain_of_bader_electrons_with_the_hole": 0.16, "correction_for_the_hole's_images_already_included_eV": 1.79}}, {"line": "C 1s", "atom": "C2", "which_is": "C in CHO2, bonded to H and 2 O", "atoms_like_it_with_itself": 1, "bond_lengths_ang": {"H": [1.1], "O": [1.24, 1.28]}, "height_over_the_clean_face's_outermost_heavy_atom_ang": 1.4, "rerun": "So r²SCAN and HSE06 were run again from r²SCAN's own ground state, which stops sooner, with less of that transfer, and those are the values here. Where a transfer is real, the first value may be the better one. PBEsol's correction for the images takes the new dipole too. At first r²SCAN gave 293.34 eV.", "doubt": "Its energy was slow to settle, probably as electrons drifted into a level that the hole pulls down. So every functional's value may include some or all of that transfer, and a measured line may be split, or lie higher. ", "binding_energy_eV": {"r²SCAN": 293.56, "HSE06": 293.9, "PBEsol": 293.3}, "shifts": [{"from": "free HCOOH's C bonded to H and 2 O", "eV": {"r²SCAN": -2.16, "HSE06": -2.02, "PBEsol": -2.29}, "initial-state_part_in_r²SCAN_eV": -0.06, "final-state_part_in_r²SCAN_eV": -2.1}], "in_r²SCAN": {"bader_charge_without_and_with_the_hole_e": [1.66, 0.5], "species'_gain_of_bader_electrons_with_the_hole": 0.45, "correction_for_the_hole's_images_already_included_eV": 1.75}}, {"line": "O 1s", "atom": "O3", "which_is": "O in CHO2, bonded to C, and to Y of the surface", "atoms_like_it_with_itself": 1, "bond_lengths_ang": {"C": [1.24], "surface Y": [2.39]}, "height_over_the_clean_face's_outermost_heavy_atom_ang": 1.1, "doubt": "Its energy was slow to settle, probably as electrons drifted into a level that the hole pulls down. So every functional's value may include some or all of that transfer, and a measured line may be split, or lie higher. ", "binding_energy_eV": {"r²SCAN": 537.11, "HSE06": 537.11, "PBEsol": 537.12}, "shifts": [{"from": "the substrate's own line", "eV": {"r²SCAN": 3.3, "HSE06": 3.36, "PBEsol": 3.08}, "initial-state_part_in_r²SCAN_eV": 1.86, "final-state_part_in_r²SCAN_eV": 1.44}, {"from": "free HCOOH's O bonded to C", "eV": {"r²SCAN": -1.77, "HSE06": -1.77, "PBEsol": -1.84}, "initial-state_part_in_r²SCAN_eV": 0.03, "final-state_part_in_r²SCAN_eV": -1.8}], "in_r²SCAN": {"bader_charge_without_and_with_the_hole_e": [-1.26, -0.72], "species'_gain_of_bader_electrons_with_the_hole": 0.19, "correction_for_the_hole's_images_already_included_eV": 1.8}}, {"line": "Y 3d5/2", "atom": "Y4", "which_is": "surface Y bonded to 5 O, and to O of the species", "atoms_like_it_with_itself": 3, "bond_lengths_ang": {"O": [2.19, 2.26, 2.26, 2.3, 2.34], "species O": [2.54]}, "height_over_the_clean_face's_outermost_heavy_atom_ang": -1.0, "binding_energy_eV": {"r²SCAN": 161.07, "HSE06": 161.19, "PBEsol": 160.97}, "shifts": [{"from": "the substrate's own line", "eV": {"r²SCAN": 0.31, "HSE06": 0.32, "PBEsol": 0.3}, "initial-state_part_in_r²SCAN_eV": 0.2, "final-state_part_in_r²SCAN_eV": 0.11}], "in_r²SCAN": {"bader_charge_without_and_with_the_hole_e": [2.22, 2.54], "range_of_the_like_atoms'_initial-state_shifts_from_this_one_eV": [-0.12, 0.08], "correction_for_the_hole's_images_already_included_eV": 1.6}}, {"line": "O 1s", "atom": "O5", "which_is": "surface O bonded to H and 3 Y", "atoms_like_it_with_itself": 1, "bond_lengths_ang": {"H": [0.96], "Y": [2.41, 2.42, 2.43]}, "height_over_the_clean_face's_outermost_heavy_atom_ang": 0.2, "binding_energy_eV": {"r²SCAN": 536.53, "HSE06": 536.5, "PBEsol": 536.57}, "shifts": [{"from": "the substrate's own line", "eV": {"r²SCAN": 2.73, "HSE06": 2.75, "PBEsol": 2.52}, "initial-state_part_in_r²SCAN_eV": 1.34, "final-state_part_in_r²SCAN_eV": 1.39}], "in_r²SCAN": {"bader_charge_without_and_with_the_hole_e": [-1.42, -0.9], "correction_for_the_hole's_images_already_included_eV": 1.71}}], "agreement_of_the_functionals": {"shifts_whose_sign_they_agree_on": 7, "shifts_whose_sign_they_disagree_on": 0, "their_mean_span": "0.17 eV, or 8% of the shifts' mean size"}, "clean_face's_top_atoms'_binding_energies_in_r²SCAN_eV": ["O bonded to 3 Y, 0.3 Å deep: 533.09", "Y bonded to 6 O, 1.0 Å deep: 160.40", "Y bonded to 5 O, 0.8 Å deep: 160.79", "O bonded to 4 Y, 1.6 Å deep: 533.54"], "structure": {"about": "In Å, with z along the outward normal. The atoms with lines are numbered, and the rest of the species and the slab's nearest atoms follow.", "cell_ang": [[14.966, 0.0, 0.0], [-7.483, 12.961, 0.0], [0.0, 0.0, 21.0]], "atoms": ["O1 0.00 0.00 0.00", "C2 -0.80 0.61 0.79", "O3 -1.88 1.13 0.47", "Y4 1.41 1.35 -1.62", "O5 -2.34 -3.00 -0.42", "H -0.49 0.67 1.85", "H -2.54 -3.04 0.52", "O 1.67 3.46 -1.12", "O 1.63 1.62 -3.85", "O 3.41 0.42 -1.13", "O 1.12 -0.79 -2.42", "O -0.68 2.26 -2.14", "Y -2.65 1.20 -1.79", "Y -4.02 -1.95 -1.79", "Y -2.31 -5.16 -1.51", "Y -0.35 -2.07 -1.46", "O -2.03 -0.90 -2.42", "O -0.68 -3.94 -2.65", "O -4.04 -4.13 -2.73", "O -4.45 0.05 -1.19", "Y -0.15 4.41 -1.92", "Y 1.64 -0.61 -4.52", "Y 3.10 -1.74 -1.50", "Y -0.51 2.13 -4.47", "O -4.11 -6.11 -0.68"]}, "run_times": ["the ground state of a slab in VASP, in PBEsol and then r²SCAN and then HSE06, with its answer to a field (125 atoms): 5,861 s on 16 vCPUs (Intel Xeon).", "a core hole of a slab in VASP, in PBEsol and then r²SCAN and then HSE06, 5 runs (125 atoms): 2,296 to 6,170 s each on 16 vCPUs (AMD EPYC, Intel Xeon).", "a core hole of a slab in VASP, in r²SCAN and then HSE06 (125 atoms): 3,734 s on 16 vCPUs (AMD EPYC)."]}